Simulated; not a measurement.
{"formula": "Na5Ti2F13", "space_group": "C2/m", "property": "spin–orbit splittings at the band edges", "method": {"name": "r²SCAN with spin–orbit coupling", "program": "dft", "known_error": "In our tests on 11 semiconductors with no atom heavier than tellurium, r²SCAN's split-off energies were typically 5% under the measured ones (in Carrier and Wei, arXiv:cond-mat/0403409), while its gaps are usually too narrow, and its spin splittings have had only one test against measurement (Sakano et al., arXiv:1205.3005)."}, "notes": ["The bands, and so the gap, were made self-consistent with spin–orbit coupling, with no atom moved.", "The crystal has an inversion, which with time reversal keeps every level twofold, so no band's spins are split.", "Coordinates of k are in the reciprocal axes of the conventional cell.", "The remaining notes are on the crystal's structure and ground state.", "The gap of a halide in r²SCAN is typically 25 to 35% too narrow, by our tests."], "values": {"r²SCAN_gap_without_the_coupling_eV": 4.55, "r²SCAN_gap_with_the_coupling_eV": 4.55, "valence_top_at": "near k = (0.78, 0, −0.44)", "conduction_bottom_at": "Γ", "valence_spin_splitting_meV": 0, "valence_spin_splitting_coefficient_α_eV_Å": 0, "conduction_spin_splitting_meV": 0, "conduction_spin_splitting_coefficient_α_eV_Å": 0}, "structure": {"cell": {"a": 11.142, "b": 5.368, "c": 8.172, "beta": 96.76}, "sites": [["Na", "2a", 0, 0, 0], ["Na", "4i", 0.1584, 0, 0.4296], ["Na", "4i", 0.2791, 0, 0.8447], ["Ti", "4i", 0.4258, 0, 0.2581], ["F", "2d", 0, 0.5, 0.5], ["F", "8j", 0.0562, 0.2691, 0.2515], ["F", "8j", 0.1334, 0.2829, 0.9225], ["F", "8j", 0.178, 0.2697, 0.6431]], "relaxed_in": "r²SCAN", "starting_structure": "a guess, made by putting other elements into another crystal's structure, and relaxing or resizing it with learned potentials"}, "ground_state": {"method": "r²SCAN", "program": "dft", "energy_above_hull_meV_per_atom": 37, "magnetic_order": "none"}, "notes_on_the_results": {"notes": ["Without the coupling, neither edge is a threefold level that lies clear of the other bands, so no split-off energy is given."]}, "run_times": {"this_property": ["r²SCAN+SOC single point with band energies (20 atoms, 50 k-points, with a search for the band edges over many further k-points): 16 s on 16 vCPUs (Intel Xeon)."]}}